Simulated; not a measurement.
{"fragment": "Al(N(CH3)2)3F", "formula": "AlC6H18N3F", "face": "IrAl(110)", "about": "Part of a network of reactions for the thermal atomic layer deposition of IrAl on itself. The slab was cut from the crystal at rev-vdW-DF2's lattice (a = 3.006 Å), and is 6.5 Å thick, with its lowest 50% of atoms held and Al and Ir outermost. In rev-vdW-DF2 it had the lowest surface energy, by only 1 to 3%, of 8 endings of 5 low-index faces that aren't polar, each in its smallest cell, at chemical potentials midway between those of the film's equilibria with its two neighbouring solids. In rev-vdW-DF2's tests of this slab with Cl, CO and an adatom, a finer k-mesh than the energies' moved an energy of adsorption by up to 0.04 eV (2.2%), a wider cell (where the site was the same) by 0.02 eV (1.0%), and more held layers by 0.08 eV (4.1%), where the percentages are of those energies' mean size.", "method": "Plane-wave PAW DFT. rev-vdW-DF2 made the structures and vibrations, from starts that learned potentials proposed, and r²SCAN+rVV10, optB88-vdW and RPBE are single points on those structures. optB88-vdW is close kin to rev-vdW-DF2, so their agreement shows little, and RPBE has no dispersion, so it binds large fragments too weakly. A star marks what is adsorbed. Each fragment is alone in its cell on a clean face, where a film that grows is crowded and rough. Energies are electronic, with no zero-point energy unless they say so. The slab is Al56Ir56, with its lowest 56 atoms held, in a cell of 1.79 nm² by 25 Å, with a dipole correction. Its k-mesh is 2×2 shifted for structures and 2×2 shifted for energies, which are extrapolated from a Gaussian smearing of 0.2 eV. Each energy had a search for lower electronic states. rev-vdW-DF2's also tested for a magnet, and the other methods have spin only where it found one. Free molecules and solids were relaxed in rev-vdW-DF2 too, in cells and meshes of their own, and each method has one cutoff for them and the slab. Atoms count as bonded within 1.22 times the sum of their covalent radii plus 0.1 Å, and hollows of different stacking aren't told apart. Wavenumbers are with the slab held still, so by the reduced mass the stretch of a bond to one of its atoms is too low, by up to about half where that atom is much the lighter.", "search": "The learned potential PET-MAD relaxed 112 starts, which were made by docking it at random sites. It then tried 96 changes to the lowest. Another learned potential relaxed 144 more starts. DFT relaxed 4 of the proposed structures.", "known_errors": ["Against 9 binding energies of H, O and small molecules on Ru, Rh and Ir, derived from measurements, the mean absolute error was 0.33 eV (29% of the mean size) in rev-vdW-DF2, 0.49 (43%) in r²SCAN+rVV10, 0.33 (29%) in optB88-vdW and 0.29 (25%) in RPBE. In rev-vdW-DF2, all of them were too strong. RPBE's error is mostly that of NH₃ and two alkanes, which it binds too weakly or not at all. In rev-vdW-DF2, 7 differences between them of over 0.2 eV (0.61 on average) were 25% off, and 100% had the right sign. So rev-vdW-DF2 missed our pass mark (0.2 eV and 25%, with differences under 50% off and 85% right in sign). Trends between faces are barely tested. No measured case had a halogen, a precursor or a large ligand, or was on Mo or a compound.", "In all 26 whole reactions that were checked against tabulated enthalpies (of metal halides, carbonyls and RuO₄), all four methods put the way from the gaseous precursor to the film too far uphill, by a mean 1.6 to 1.9 eV a molecule (47% to 57% of the mean size). Their spread doesn't show this error, and how it's shared among the steps is unknown.", "A random 75 early fragments were searched again, about three times as hard and from another seed. In rev-vdW-DF2 that found a state over 0.1 eV lower (3% of a mean formation energy) in 6 of them, by at most 0.8 eV. The larger ones among them had had about 50 to 65 starts on PET-MAD, where later ones have 112."], "first_starts_that_became_something_else_on_PET-MAD": {"Al(N(CH3)2)3* + F*": 10, "Al(CH3NCH2)(N(CH3)2)2F* + H*": 4, "Al(N(CH3)2)2F* + N(CH3)2*": 3}, "formation_energy_eV": {"reaction": "Al(solid) + 6 CH4(g) + 3 NH3(g) + HF(g) → Al(N(CH3)2)3F* + 8 H2(g)", "rev-vdW-DF2": 0.9, "r²SCAN+rVV10": 1.25, "optB88-vdW": 0.31, "RPBE": 5.01, "range": "4.70 eV, 252% of their mean size (0.94 eV without RPBE)", "signs": "agree"}, "in_rev-vdW-DF2": {"bonded": "Al to 2 Al; N to 1 Al (×2); N to 1 Ir", "bonds_to_the_slab_Å": {"Al1–Al(s)": [3.08, 3.08], "N6–Al(s)": [2.05], "N15–Al(s)": [2.05], "N24–Ir(s)": [2.31]}, "own_bonds_Å": {"Al1–N6": 1.94, "C2–N6": 1.49, "N6–C7": 1.49, "Al1–N15": 1.94, "C11–N15": 1.49, "N15–C16": 1.49, "Al1–N24": 1.92, "C20–N24": 1.49, "N24–C25": 1.48, "Al1–F29": 1.69}, "bader_charge_e": -0.77, "bader_charges_e": {"Al1": 2.46, "C2": 0.27, "N6": -1.49, "C7": 0.28, "C11": 0.27, "N15": -1.49, "C16": 0.27, "C20": 0.26, "N24": -1.22, "C25": 0.26, "F29": -0.87}, "work_function_eV": {"clean": 5.18, "with_it": 4.61}, "d_band_centre_of_the_bonded_atoms_when_clean_eV": -1.7, "largest_move_of_a_slab_atom_Å": 0.4, "poses_and_their_eV_above_it_on_the_structures_mesh": [["Al to 2 Al; N to 1 Al (×2); N to 1 Ir", 0.0], ["Al to 1 Al; N to 1 Ir (×2); N to 1 Al", 0.15], ["Al to 1 Al; N to 1 Ir (×2); F to 1 Al", 0.19], ["Al to 1 Al; N to 1 Al; N to 1 Ir; F to 1 Al", 0.22]], "structure_Å": "Al1 0.00 0.00 2.89; C2 -2.46 -1.43 3.01; H3 -3.56 -1.39 2.92; H4 -2.20 -1.53 4.08; H5 -2.12 -2.31 2.46; N6 -1.87 -0.18 2.44; C7 -2.69 0.93 3.00; H8 -2.52 1.03 4.09; H9 -2.47 1.87 2.50; H10 -3.76 0.72 2.83; C11 2.14 1.87 3.03; H12 2.14 1.60 4.10; H13 2.88 1.27 2.49; H14 2.46 2.92 2.94; N15 0.78 1.71 2.44; C16 -0.02 2.85 2.99; H17 -0.97 2.94 2.46; H18 0.53 3.79 2.81; H19 -0.19 2.72 4.07; C20 2.44 -1.41 2.73; H21 2.99 -2.32 2.42; H22 2.98 -0.54 2.34; H23 2.45 -1.38 3.84; N24 1.05 -1.46 2.23; C25 0.55 -2.77 2.73; H26 0.52 -2.76 3.84; H27 1.23 -3.58 2.42; H28 -0.45 -3.00 2.35; F29 0.07 -0.10 4.57; Al(s) 0.77 1.63 0.39; Al(s) -1.79 -0.18 0.39; Ir(s) 0.73 -1.02 -0.01"}, "run_times": ["a search for a fragment's poses with the learned potential PET-MAD (141 atoms): 1,155 s on 16 vCPUs (Intel Xeon).", "relaxations with a learned potential, and not DFT (141 atoms): 38 s on one shared H100.", "rev-vdW-DF2 relaxation of a slab, 5 runs (112 to 141 atoms): 81 to 687 s each on 16 vCPUs (AMD EPYC, Intel Xeon).", "rev-vdW-DF2 single point on a slab, with a search for lower electronic states, 3 runs (112 to 141 atoms): 57 to 543 s each on 16 vCPUs (AMD EPYC).", "r²SCAN+rVV10 single point on a slab, with a search for lower electronic states, 2 runs (112 to 141 atoms): 245 to 529 s each on 16 vCPUs (AMD EPYC, Intel Xeon).", "optB88-vdW single point on a slab, with a search for lower electronic states, 2 runs (112 to 141 atoms): 75 to 172 s each on 16 vCPUs (AMD EPYC, Intel Xeon).", "RPBE single point on a slab, with a search for lower electronic states, 2 runs (112 to 141 atoms): 50 to 63 s each on 16 vCPUs (AMD EPYC, Intel Xeon).", "rev-vdW-DF2 force constants of an adsorbate by finite differences in the DFT code, 5 runs (141 atoms): 1,017 to 2,365 s each on 16 vCPUs (AMD EPYC, Intel Xeon)."]}